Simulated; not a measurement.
{"formula": "AgZnCrF6", "space_group": "P-31c", "property": "relaxed structure and formation energy", "method": {"name": "r²SCAN+U (U = 1 eV on Cr)", "program": "dft", "known_error": "On oxides and halides with a U in our tests, it missed measured formation enthalpies by 0.03 eV per atom and volumes by 1% on average. Its competing phases and elements may have used any of our builds. Put on one zero, their energies agreed within 0.13 meV per atom in nine of ten, but about one magnetic run in fifty ended in another state."}, "notes": ["A learned potential took the relaxation's first steps, and DFT finished it. No distortion of lower symmetry was looked for, except any that an order of spins or orbitals brings, so the crystal may be unstable against one.", "The hull is built from a list of measured and predicted phases of these elements, in the same method. Most of those were relaxed by a learned potential and then loosely by DFT, which in a few left the potential's cell as it was.", "The energies of the metals with a U, and of O₂, F₂ and Cl₂, each have a shift that is fitted to measured formation enthalpies.", "In our tests on fluorides of Cr and Co, the method favoured the metal's higher valence by about 0.2 eV per metal atom, which bears on the energy above the hull.", "The formation energy is relative to fcc Ag, hcp Zn, Cr's fitted energy and F₂'s fitted energy.", "Our list of phases has no other structure of this formula, so none was compared.", "In our tests on five chlorides and bromides, the gap in r²SCAN with a U was up to 1.5 eV too narrow. We have tested no fluoride, whose gap may be several eV too narrow.", "r²SCAN+U can choose the wrong magnetic order, or give one to a crystal that really has none."], "caution": "Some of these results are doubtful; see the notes after them.", "structure": {"cell": {"a": 5.269, "c": 10.246}, "sites": [["Ag", "2b", 0, 0, 0], ["Zn", "2c", "1/3", "2/3", 0.25], ["Cr", "2d", "2/3", "1/3", 0.25], ["F", "12i", 0.0166, 0.3766, 0.647]], "relaxed_in": "r²SCAN+U (U = 1 eV on Cr)", "before_relaxation": {"source": "a calculated one from the Alexandria database", "space_group": "P-31c", "cell": {"a": 5.389, "c": 10.391}, "sites": [["Ag", "2b", 0, 0, 0], ["Zn", "2c", "1/3", "2/3", 0.25], ["Cr", "2d", "2/3", "1/3", 0.25], ["F", "12i", 0.0165, 0.3774, 0.647]]}}, "values": {"formation_energy_eV_per_atom": -2.475, "energy_above_hull_meV_per_atom": 23, "band_gap_eV": 3.04, "gap_is_direct": true, "least_direct_gap_eV": 3.04, "density_g_per_cm3": 4.57, "volume_Å3_per_atom": 13.69, "magnetic_order": "ferromagnetic", "kind_of_order_is_decided_in_this_method": false, "net_moment_μB_per_formula_unit": 3.0, "dimensions_of_bonding": 3, "is_polar": false, "nearest_neighbours_Å": {"Cr–F": 1.92, "Zn–F": 2.04, "Ag–F": 2.46}, "neighbours": {"Ag": "6 F at 2.46 Å [AgF₆ octahedron, angles 86 to 94°]", "Zn": "6 F at 2.04 Å [ZnF₆ octahedron, angles 77 to 96°]", "Cr": "6 F at 1.92 Å [CrF₆ octahedron, angles 82 to 93°]", "F": "1 Cr at 1.92 Å, 1 Zn at 2.04 Å (Cr–F–Zn 101°) and 1 Ag at 2.46 Å"}, "shortest_distances_of_other_pairs_Å": {"Zn–Cr": 3.04, "Ag–Zn": 3.98, "Ag–Cr": 3.98}, "lowest_mixture_of_other_formulas": [{"formula": "Ag2CrF5", "space_group": "C2/c", "share_of_atoms": 0.444, "formation_energy_eV_per_atom": -2.145, "structure_is_from": "Alexandria"}, {"formula": "ZnF2", "space_group": "P4_2/mnm", "share_of_atoms": 0.333, "formation_energy_eV_per_atom": -2.605, "structure_is_from": "the Materials Project"}, {"formula": "CrF3", "space_group": "R-3c", "share_of_atoms": 0.222, "formation_energy_eV_per_atom": -3.044, "structure_is_from": "the Materials Project"}], "energy_above_that_mixture_meV_per_atom": 23}, "notes_on_the_results": {"notes": ["The lowest orders that were compared lie within 1 meV per magnetic atom of each other, so in this method the crystal would order only below about 10 K, if at all, unless other pairs of spins couple more strongly.", "Through its 6 F, Ag shares corners with 6 Zn and 6 Cr. Through its 6 F, Zn shares edges with 3 Cr, and corners with 6 Ag. Through its 6 F, Cr shares edges with 3 Zn, and corners with 6 Ag.", "The magnetic order is undecided, since the lowest states are too close to rank with confidence.", "The gap depends on the order: in r²SCAN+U and on the same k-points, another state, with opposed spins and no net moment, has a gap that is 0.10 eV wider.", "Occupations of the d shells' natural orbitals, out of 1 for each spin, with U = 1 eV on Cr: Cr, majority 0.97 × 3, 0.24 × 2 and minority 0.19 × 2, 0.09 × 2, 0.08.", "The band gap is direct, at Γ. Both edges of the gap belong to the majority spin."]}, "run_times": {"relaxation_and_ground_state": ["The learned potential PET-OMat, first guess at the structure, which DFT may not use (18 atoms): 12 s on 4 vCPUs (AMD EPYC).", "r²SCAN+U single point, 6 runs (18 atoms): from 7 s (48 k-points, light settings) to 17 s (96 k-points, spin-polarised, light settings) on 4 vCPUs (AMD EPYC), summing to 72 s.", "r²SCAN+U single point, 6 runs (spin-polarised): from 11 s (18 atoms, 196 k-points) to 27 s (36 atoms, 48 k-points, light settings) on 16 vCPUs (AMD EPYC), summing to 1.7 min.", "r²SCAN+U relaxation (18 atoms, 48 k-points, spin-polarised, 8 steps): 13 s on 16 vCPUs (AMD EPYC).", "r²SCAN+U single point with band energies, 2 runs (18 atoms, 196 k-points, spin-polarised): 11 s (bands at 3 k-points) and 15 s (bands at 36 k-points) on 16 vCPUs (AMD EPYC).", "Together these used 43 vCPU-minutes."]}}